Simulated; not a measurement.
{"fragment": "TiCp2", "formula": "TiC10H10", "abbreviations": {"Cp": "cyclopentadienyl, C5H5"}, "face": "Ti₅Si₃(0001)", "about": "Part of a network of reactions for the thermal atomic layer deposition of Ti5Si3 on itself. The slab was cut from the crystal at rev-vdW-DF2's lattice (a = 7.444, c = 5.105 Å), and is 7.7 Å thick, with its lowest 53% of atoms held and Si and Ti outermost. In rev-vdW-DF2 it had the lowest surface energy of 13 endings of 3 low-index faces that aren't polar, each in its smallest cell, at chemical potentials midway between those of the film's equilibria with its two neighbouring solids. It's a magnet in rev-vdW-DF2, with up to 0.3 μB on an atom, and the learned potentials that proposed its structures take no spin. In rev-vdW-DF2's tests of this slab with Cl, CO and an adatom, a finer k-mesh than the energies' moved an energy of adsorption by up to 0.005 eV (0.2%), and more held layers by 0.08 eV (3.8%), where the percentages are of those energies' mean size. The moments lie in the slab's held underside, and the calculated crystal has none. They vary by a few μB a cell with the method and the k-mesh, at little cost in energy. r²SCAN+rVV10 would make the clean slab a stronger magnet, and 10 meV an atom lower than without spin, but that state isn't used.", "method": "Plane-wave PAW DFT. rev-vdW-DF2 made the structures and vibrations, from starts that learned potentials proposed, and r²SCAN+rVV10, optB88-vdW and RPBE are single points on those structures. optB88-vdW is close kin to rev-vdW-DF2, so their agreement shows little, and RPBE has no dispersion, so it binds large fragments too weakly. A star marks what is adsorbed. Each fragment is alone in its cell on a clean face, where a film that grows is crowded and rough. Energies are electronic, with no zero-point energy unless they say so. The slab is Ti54Si36, with its lowest 48 atoms held, in a cell of 1.44 nm² by 25 Å, with a dipole correction. Its k-mesh is 2×2 shifted for structures and 2×2 shifted for energies, which are extrapolated from a Gaussian smearing of 0.2 eV. Each energy had a search for lower electronic states. rev-vdW-DF2's also tested for a magnet, and the other methods have spin only where it found one. Free molecules and solids were relaxed in rev-vdW-DF2 too, in cells and meshes of their own, and each method has one cutoff for them and the slab. Atoms count as bonded within 1.22 times the sum of their covalent radii plus 0.1 Å, and hollows of different stacking aren't told apart. Wavenumbers are with the slab held still, so by the reduced mass the stretch of a bond to one of its atoms is too low, by up to about half where that atom is much the lighter.", "search": "The learned potential PET-MAD relaxed 112 starts, which were made by docking it at random sites. It then tried 96 changes to the lowest. Another learned potential relaxed 144 more starts. DFT relaxed 6 of the proposed structures. Its state came from none of those searches' starts, but from a second search or a saddle's descent.", "known_errors": ["Against 9 binding energies of H, O and small molecules on Ru, Rh and Ir, derived from measurements, the mean absolute error was 0.33 eV (29% of the mean size) in rev-vdW-DF2, 0.49 (43%) in r²SCAN+rVV10, 0.33 (29%) in optB88-vdW and 0.29 (25%) in RPBE. In rev-vdW-DF2, all of them were too strong. RPBE's error is mostly that of NH₃ and two alkanes, which it binds too weakly or not at all. In rev-vdW-DF2, 7 differences between them of over 0.2 eV (0.61 on average) were 25% off, and 100% had the right sign. So rev-vdW-DF2 missed our pass mark (0.2 eV and 25%, with differences under 50% off and 85% right in sign). Trends between faces are barely tested. No measured case had a halogen, a precursor or a large ligand, or was on Mo or a compound.", "In all 26 whole reactions that were checked against tabulated enthalpies (of metal halides, carbonyls and RuO₄), all four methods put the way from the gaseous precursor to the film too far uphill, by a mean 1.6 to 1.9 eV a molecule (47% to 57% of the mean size). Their spread doesn't show this error, and how it's shared among the steps is unknown.", "A random 75 early fragments were searched again, about three times as hard and from another seed. In rev-vdW-DF2 that found a state over 0.1 eV lower (3% of a mean formation energy) in 6 of them, by at most 0.8 eV. The larger ones among them had had about 50 to 65 starts on PET-MAD, where later ones have 112."], "first_starts_that_became_something_else_on_PET-MAD": {"TiH(cyclo[CCHCHCHCH])(Cp)*": 26, "Ti(cyclo[CCHCHCHCH])(Cp)* + H*": 9}, "formation_energy_eV": {"reaction": "Ti(solid) + 10 CH4(g) → TiCp2* + 15 H2(g)", "rev-vdW-DF2": 7.14, "r²SCAN+rVV10": 8.38, "optB88-vdW": 7.22, "RPBE": 10.8, "range": "3.66 eV, 44% of their mean size (1.24 eV without RPBE)", "signs": "agree"}, "in_rev-vdW-DF2": {"bonded": "Ti to 3 Si and 3 Ti; C to 1 Ti (×4); C to 3 Ti (×2)", "bonds_to_the_slab_Å": {"Ti1–Si(s)": [2.5, 2.81, 2.89], "Ti1–Ti(s)": [2.7, 3.05, 3.08], "C6–Ti(s)": [2.22], "C8–Ti(s)": [2.34, 2.42, 2.55], "C10–Ti(s)": [2.24], "C12–Ti(s)": [2.33, 2.44, 2.59], "C14–Ti(s)": [2.24], "C20–Ti(s)": [2.22]}, "own_bonds_Å": {"Ti1–C4": 2.31, "C2–C4": 1.42, "Ti1–C6": 2.6, "C4–C6": 1.47, "C6–C8": 1.54, "C2–C10": 1.4, "C8–C10": 1.49, "Ti1–C14": 2.59, "C12–C14": 1.54, "Ti1–C16": 2.44, "C14–C16": 1.47, "C16–C18": 1.4, "C12–C20": 1.49, "C18–C20": 1.41}, "bader_charge_e": "not given, as its basins were doubtful", "work_function_eV": {"clean": 4.54, "with_it": 3.97}, "d_band_centre_of_the_bonded_atoms_when_clean_eV": 0.99, "moment_of_the_cell_μB": {"clean": 1.9, "with_it": 2.23}, "largest_move_of_a_slab_atom_Å": 0.3, "wavenumbers_cm-1": "102 108 127 150 155 183 207 216 218 231 246 280 282 295 310 502 522 527 527 541 559 610 642 711 720 737 753 795 799 850 853 865 877 905 907 978 981 983 1001 1036 1040 1049 1060 1095 1101 1201 1207 1270 1273 1353 1363 1396 1399 2592 2628 2968 2987 3000 3009 3029 3056 3098 3107", "poses_and_their_eV_above_it_on_the_structures_mesh": [["Ti to 3 Si and 3 Ti; C to 1 Ti (×4); C to 3 Ti (×2)", 0.0], ["Ti to 3 Si and 4 Ti; C to 1 Ti (×4); C to 2 Ti (×2); H to 1 Ti", 0.16], ["Ti to 3 Si and 3 Ti; C to 3 Ti; C to 1 Ti (×3); H to 1 Ti", 0.43], ["Ti to 1 Si and 2 Ti; C to 1 Ti (×3); H to 1 Ti (×2); C to 3 Ti", 0.46], ["Ti to 3 Si and 3 Ti; C to 1 Ti (×4); C to 3 Ti; C to 1 Si", 0.53]], "structure_Å": "Ti1 0.00 0.00 1.37; C2 -2.56 -1.28 2.89; H3 -2.34 -2.21 3.42; C4 -1.73 -0.14 2.90; H5 -1.11 0.12 3.76; C6 -2.36 0.88 2.04; H7 -2.34 1.93 2.35; C8 -3.72 0.31 1.56; H9 -4.60 0.94 1.89; C10 -3.71 -1.07 2.13; H11 -4.62 -1.68 2.23; C12 2.24 -3.11 1.59; H13 2.20 -4.18 1.95; C14 1.02 -2.28 2.05; H15 0.14 -2.84 2.39; C16 1.54 -1.16 2.85; H17 0.99 -0.62 3.62; C18 2.95 -1.21 2.84; H19 3.60 -0.49 3.32; C20 3.40 -2.33 2.11; H21 4.40 -2.77 2.26; Ti(s) 0.25 0.40 -1.29; Ti(s) 0.85 -2.48 -0.18; Ti(s) -2.39 1.20 -0.16; Si(s) 2.40 -0.40 -0.18; Si(s) -1.44 -1.21 -0.28; Si(s) -0.03 2.55 0.18; Ti(s) -3.98 -1.48 -0.06; Ti(s) -5.41 1.18 -0.14; Ti(s) 2.42 -5.06 -0.10; Ti(s) 3.93 -2.46 -0.04"}, "doubts": ["Some of these results are doubtful; see the notes after them."], "notes_on_the_results": {"doubts": ["It has no spin in r²SCAN+rVV10, which would make the slab a stronger magnet. Its energy includes rev-vdW-DF2's change with spin less the clean slab's, of -0.03 eV.", "It had the program's warning on its electronic state: unconfirmed state."]}, "run_times": ["a search for a fragment's poses with the learned potential PET-MAD (111 atoms): 1,216 s on 16 vCPUs (Intel Xeon).", "relaxations with a learned potential, and not DFT (111 atoms): 48 s on one shared H100.", "rev-vdW-DF2 relaxation of a slab, 7 runs (90 to 111 atoms): 550 to 1,390 s each on 16 vCPUs (AMD EPYC, Intel Xeon).", "rev-vdW-DF2 single point on a slab, with a search for lower electronic states, 5 runs (90 to 111 atoms): 33 to 2,634 s each on 16 vCPUs (AMD EPYC, Intel Xeon).", "r²SCAN+rVV10 single point on a slab, with a search for lower electronic states, 2 runs (90 to 111 atoms): 164 to 279 s each on 16 vCPUs (AMD EPYC, Intel Xeon).", "optB88-vdW single point on a slab, with a search for lower electronic states, 2 runs (90 to 111 atoms): 1,746 to 2,341 s each on 16 vCPUs (Intel Xeon).", "RPBE single point on a slab, with a search for lower electronic states, 2 runs (90 to 111 atoms): 1,151 to 1,398 s each on 16 vCPUs (AMD EPYC, Intel Xeon).", "rev-vdW-DF2 force constants of an adsorbate by finite differences in the DFT code, 4 runs (111 atoms): 1,084 to 2,126 s each on 16 vCPUs (AMD EPYC, Intel Xeon)."]}